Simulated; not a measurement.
{"formula": "Ag5Zn2Sn", "space_group": "I4/mmm", "property": "optical response and colour of a metal", "method": {"name": "r²SCAN", "program": "dft", "known_error": "In our tests on 21 metals, its reflectance near 633 nm missed the measured one by 4 percentage points in the median, but by 19 to 28 in copper, TiN and AuAl₂, and in an earlier test by 38 in VN."}, "notes": ["The spectrum is that of independent particles, without local fields or spin–orbit coupling. The free electrons' damping isn't calculated, but taken as 0.1 eV. The transitions between bands are smeared by 0.1 eV, and their lifetimes, which would smooth peaks and dips, are left out.", "A reflectance is a flat surface's at normal incidence, and the colour is that of its mirror reflection in daylight. They and ε are means over polarisations. The film is free-standing and has that mean ε, and the sunlight is AM1.5G. The sphere is far smaller than the wavelength, and a value for a range is a mean over photon energy. The dip is the lowest clear local minimum from 390 to 750 nm, and its place is only rough.", "r²SCAN puts the filled d bands of Ag too high, so any transitions from them begin too low, in a true metal by some tenths of an eV.", "The lowest plasmon is taken as the first energy at which ε₁ rises through zero with an ε₂ under 2, or under 5 if that zero is sharp. The strongest peak of energy loss can lie far higher. Over 8 eV ε₁ often grazes zero, so the plasmon can be many eV wide, and another zero could have counted. Its energy hasn't been tested against measurement.", "The remaining notes are on the crystal's structure and ground state.", "r²SCAN puts grey tin, the reference for Sn, about 0.1 eV per atom too far below white tin, the metal (against the real difference in Mehl et al., arXiv:2010.07168). So a metal's formation energy can be about 0.1 eV too high for each Sn atom, as our fit to measured intermetallics also finds, with a wide scatter. That changes its energy above the hull only where elemental Sn is a competing phase."], "caution": "The crystal's structure or ground state is in some doubt; see the notes after the results.", "structure": {"cell": {"a": 6.682, "c": 6.232}, "sites": [["Ag", "2a", 0, 0, 0], ["Ag", "8f", 0.25, 0.25, 0.25], ["Zn", "4c", 0, 0.5, 0], ["Sn", "2b", 0, 0, 0.5]], "relaxed_in": "r²SCAN", "starting_structure": "a calculated one from the Alexandria database"}, "values": {"unscreened_plasma_energy_of_free_electrons_eV": 7.36, "least_unscreened_plasma_energy_over_polarisations_eV": 6.99, "polarisation_of_plasmon_and_onset": "none, as they are those of the mean ε", "lowest_plasmon_eV": 9.78, "interband_onset_eV": null, "reflectance_percent": {"450 nm": 66, "550 nm": 71, "633 nm": 81, "650 nm": 82}, "permittivity_at_633_nm": {"ε1": -19, "ε2": 10}, "dip_in_reflectance": {"wavelength_nm": 450, "reflectance_percent": 66}, "interband_ε2": {"0.5 eV": 84, "0.75 eV": 48, "1 eV": 38, "1.25 eV": 35, "1.5 eV": 20, "2 eV": 9.2, "3 eV": 7.9, "5 eV": 3.5}, "plasmonic_quality_−ε1/ε2_at_633_nm": 1.9, "colour_CIELAB": {"L*": 88, "a*": 5, "b*": 5, "C*": 7}, "sunlight_absorbed_by_an_opaque_piece_percent": 20, "daylight_through_a_10_nm_film_percent": 31, "width_of_hyperbolic_range_eV": 0.0, "absorption_of_a_small_sphere_in_water_um2_per_um3": {"400 to 700 nm": 16, "700 to 1350 nm": 2.0}, "mean_interband_ε2_from_800_to_2500_nm": 41}, "ground_state": {"method": "r²SCAN", "program": "dft", "energy_above_hull_meV_per_atom": 95, "magnetic_order": "none"}, "notes_on_the_results": {"notes": ["The free electrons' plasma energy is 7.36 eV (7.5 across c and 7.0 along c). With the transitions between bands, the lowest plasmon lies at 9.78 eV, where the mean ε₁ rises through zero and ε₂, with the free electrons' part, is 1.9.", "The mean ε₂ of the transitions between bands is already over 1 at 0.3 eV, the lowest energy that is looked at, so no onset is given. A clear window, in which it stays under 1 just above the plasmon, is looked for only where the plasmon lies under 5 eV.", "At 633 nm, depending on the polarisation, it reflects 84% across c and 76% along c, a contrast of 8 points.", "The absorption of a small sphere of it in water has no strong, clear peak between 0.5 and 5 eV, but rises to 132 μm² per μm³ by 5 eV. The sphere's plasmon needs ε₁ near −3.5 and a small ε₂.", "The remaining notes are on the crystal's structure and ground state.", "Started from a learned potential's guess instead, DFT relaxes the crystal into another form, with space group I4/mmm and 17.32 Å³ per atom, which is 11 meV per atom lower, and which the energy above the hull doesn't count."]}, "run_times": {"this_property": ["r²SCAN single point with independent-particle optics (8 atoms, 8×8×8 k-mesh, 110 bands, k·p interpolation between the k-points): 84 s on 4 vCPUs (Intel Xeon)."]}}